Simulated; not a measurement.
{"formula": "Cd4TeSe3", "space_group": "R3m", "property": "large polarons", "method": {"name": "r²SCAN+rVV10, by Fröhlich's model and Feynman's solution of it, from the band masses, the Born charges and the vibrations at Γ, with the response to a field in r²SCAN", "program": "dft", "known_error": "In our tests on six simple semiconductors and halides, the electrons' coupling lay within 20% of the value that follows from measurements in five (listed by Devreese, arXiv:cond-mat/0004497) and was half of it in CuCl (whose measured phonon we took from memory), and holes, edges of d or f bands and compounds of Pb, Bi or Po weren't tested."}, "notes": ["Spin–orbit coupling is left out. Where an edge is made of the levels of Te or Se, other than s levels, it can change that carrier's mass severalfold, and the other values change with the mass.", "Masses are in electron masses, at the polar phonons' energy from each band edge, and α is the Fröhlich coupling. The model leaves out short-range forces, which can trap a carrier whatever its α.", "The remaining notes are on the crystal's structure and ground state.", "The ground state's two gaps alone don't show whether spin–orbit coupling has inverted the bands.", "With spin–orbit coupling a gap in r²SCAN+rVV10 is usually too narrow, unless the bands are inverted, so it needn't be nearer the real one than the gap without."], "caution": "Some of these results are doubtful; see the notes after them.", "values": {"electron_frohlich_coupling": 0.326, "electron_polaron_binding_meV": 7.9, "electron_polaron_mass_m_e": 0.093, "hole_frohlich_coupling": 0.988, "hole_polaron_binding_meV": 24, "hole_polaron_mass_m_e": 0.97, "mean_longitudinal_polar_phonon_meV": 24}, "structure": {"cell": {"a": 4.388, "c": 42.991}, "sites": [["Cd", "3a", 0, 0, 0], ["Cd", "3a", 0, 0, 0.2419], ["Cd", "3a", 0, 0, 0.4943], ["Cd", "3a", 0, 0, 0.747], ["Te", "3a", 0, 0, 0.3074], ["Se", "3a", 0, 0, 0.0612], ["Se", "3a", 0, 0, 0.5559], ["Se", "3a", 0, 0, 0.8085]], "relaxed_in": "r²SCAN+rVV10", "starting_structure": "a calculated one from the Alexandria database"}, "ground_state": {"method": "r²SCAN+rVV10", "program": "dft", "energy_above_hull_meV_per_atom": 14, "magnetic_order": "none"}, "notes_on_the_results": {"notes": ["ε∞ is 6.95 and ε₀ is 10.3, and 1/ε∞ − 1/ε₀, as a mean over directions, is 0.0467. The longitudinal polar modes that screen most lie at about 24 meV.", "Electrons, at Γ: the conductivity mass is 0.088, and α uses ⟨√m⟩² = 0.086. Summed over the polar modes, α is 0.33, and with a mean phonon of 24 meV the length √(ħ/2mω) is 43.1 Å. The polaron is bound by 7.9 meV, and its mass is 0.093.", "Holes, at Γ: the conductivity mass is 0.75, and α uses ⟨√m⟩² = 0.79, over 2 bands. Summed over the polar modes, α is 0.99, and with a mean phonon of 24 meV the length √(ħ/2mω) is 14.2 Å. The polaron is bound by 24.0 meV, and its mass is 0.97. With the band's anisotropy, the coupling adds to the polaron's mass, to first order, as α = 1.38 would in a round band. By direction and band, the masses run from about 0.094 to 22 or more, so one mass stands for them only roughly.", "Each band within 0.12 eV of an edge is calculated out to 0.4 Å⁻¹ from it, and interpolated smoothly between the calculated directions. The conductivity mass is from the carriers' mean squared speed in those bands, by Boltzmann's weights. Their kT is set to two fifths of the phonons' energy, so that a parabolic band's current would be carried at that energy.", "For the coupling and the range of masses, a band is taken as a parabola in each direction, which understates α and the polaron's mass where it flattens further out. Where it doesn't reach the phonons' energy, the parabola is fitted where it comes nearest to that, and is rough. In the coupling, a split-off band counts by its Boltzmann factor at 300 K, or is left out if it's over 0.04 eV away and flat in some direction. A polaron's mass is the conductivity mass times the factor that Feynman's whole solution gives for the ellipsoid that best fits its band.", "With so narrow a calculated gap, ε∞ and a light band's mass can be far off, and the polarons' values with them.", "Spin–orbit coupling more than halves the gap in r²SCAN+rVV10, so these values, which leave it out, may be far off.", "The remaining notes are on the crystal's structure and ground state.", "Another structure of this formula, one from the Materials Project in space group Pmm2, lies 6 meV per atom below the crystal.", "In r²SCAN+rVV10, a gap as narrow as this crystal's is often half the real one, or less."]}, "run_times": {"this_property": ["r²SCAN+rVV10 finite-difference Γ-point phonons with their ground state (8 atoms, 196 k-points): 91 s on 16 vCPUs (AMD EPYC).", "r²SCAN DFPT permittivity and Born charges with their ground state (8 atoms, 196 k-points, 196-point k-mesh for the density and further k-points of its own for the field's response): 56 s on 16 vCPUs (AMD EPYC).", "r²SCAN+rVV10 single point with band energies, 2 runs (8 atoms, 98 k-points): 20 s (bands at 56 k-points) and 45 s (bands at 169 k-points) on 4 vCPUs.", "Together these used 44 vCPU-minutes."]}}